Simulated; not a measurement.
{"formula": "NaCaRuCl6", "space_group": "P-31c", "property": "Bader charges", "method": {"name": "r²SCAN+rVV10, with Bader's analysis of the density", "program": "our DFT code", "known_error": "In our tests on over 100 crystals, our DFT code's and VASP's mean charges of an element differed by 0.01 e in the median, and by about 0.3 e at most, in perchlorates, where our DFT code's match a calculation with all the electrons."}, "notes": ["A Bader charge is not an oxidation state: in a salt it's usually smaller, and in an alloy it also counts how the atoms share the space.", "Our own script averages the atoms' charges, and gives any maximum of the density on a bond between two like atoms of a non-metal or metalloid to those atoms.", "The remaining notes are on the crystal's structure and ground state.", "Without a U, the gap in r²SCAN+rVV10 of a compound with moments on an open d shell can be several times too narrow.", "r²SCAN+rVV10 can choose the wrong magnetic order, or give one to a crystal that really has none."], "caution": "The crystal's structure or ground state is in some doubt; see the notes after the results.", "structure": {"cell": {"a": 6.584, "c": 11.617}, "sites": [["Na", "2b", 0, 0, 0], ["Ca", "2c", "1/3", "2/3", 0.25], ["Ru", "2d", "2/3", "1/3", 0.25], ["Cl", "12i", 0.039, 0.3727, 0.631]], "relaxed_in": "r²SCAN+rVV10", "starting_structure": "a calculated one from the Alexandria database"}, "values": {"mean_charges_e": {"Na": 0.89, "Ca": 1.6, "Ru": 1.23, "Cl": -0.62}, "mean_basin_volumes_Å3": {"Na": 9.3, "Ca": 13.1, "Ru": 13.5, "Cl": 30.3}}, "ground_state": {"method": "r²SCAN+rVV10", "program": "our DFT code", "energy_above_hull_meV_per_atom": 35, "magnetic_order": "antiferromagnetic", "kind_of_order_is_decided_in_this_method": false}, "notes_on_the_results": {"notes": ["The remaining notes are on the crystal's structure and ground state.", "The magnetic order is undecided, since the lowest states are too close to rank with confidence.", "The gap depends on the order: in r²SCAN+rVV10 and on the same k-points, another state, with a net moment of 1.0 μB per formula unit, has a gap that is 0.17 eV narrower.", "The ground state leaves out spin–orbit coupling, which is strong on Ru, and can change or remove the moments, and with them the order and any gap."]}, "run_times": {"this_property": ["Our DFT code, r²SCAN+rVV10 single point with Bader charges (36 atoms, 72 k-points, spin-polarised): 2.7 min on 16 vCPUs (Intel Xeon)."]}}